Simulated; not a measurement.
{"formula": "CrPd3Pt4", "space_group": "I4/mmm", "property": "relaxed structure and formation energy", "method": {"name": "r²SCAN", "program": "dft", "known_error": "On magnetic metals in our tests, it missed measured formation enthalpies by 0.08 eV per atom and volumes by 2% on average. Its competing phases and elements may have used any of our builds. Put on one zero, their energies agreed within 0.13 meV per atom in nine of ten, but about one magnetic run in fifty ended in another state."}, "notes": ["A learned potential took the relaxation's first steps, and DFT finished it. No distortion of lower symmetry was looked for, except any that an order of spins or orbitals brings, so the crystal may be unstable against one.", "The values with spin–orbit coupling rest on a further run, with no atom moved and the spins started along c. All the others leave it out.", "The hull is built from a list of measured and predicted phases of these elements, in the same method. Most of those were relaxed by a learned potential and then loosely by DFT, which in a few left the potential's cell as it was.", "In our tests the cohesive energies of 22 transition metals missed by 0.4 eV per atom on average, and a compound carries its elements' errors in proportion.", "The states at the Fermi level are averaged over about 0.1 eV.", "A label such as Pd1 counts that element's sites, in the structure's order.", "The formation energy is relative to antiferromagnetic bcc Cr, fcc Pd (ferromagnetic in r²SCAN, unlike the real metal; the moments lower that metal by about 10 meV per Pd atom) and fcc Pt.", "Our list of phases has no other structure of this formula, so none was compared.", "r²SCAN puts the magnetic metals Cr, Fe and Co too low in energy beside many of their compounds, so one that has been made can seem unstable, most of all where that element is among its competing phases. In our tests, the formation energies of CoSb, Co₂P, Zr₂Co, HfCo₂, FeGe, FeSi and Cr₃Si lay about 0.1 to 0.2 eV per atom above measured ones, but those of Pt's alloys with Cr or Fe (CrPt₃, FePt, FePt₃ and Fe₃Pt) lay about as far below.", "r²SCAN can give a metal moments that are too large, or that the real one lacks, and can choose the wrong order."], "structure": {"cell": {"a": 3.896, "c": 15.699}, "sites": [["Cr", "2a", 0, 0, 0], ["Pd", "2b", 0, 0, 0.5], ["Pd", "4e", 0, 0, 0.2515], ["Pt", "8g", 0, 0.5, 0.1213]], "relaxed_in": "r²SCAN", "before_relaxation": {"source": "a calculated one from the Alexandria database", "space_group": "I4/mmm", "cell": {"a": 3.918, "c": 15.846}, "sites": [["Cr", "2a", 0, 0, 0], ["Pd", "2b", 0, 0, 0.5], ["Pd", "4e", 0, 0, 0.2511], ["Pt", "8g", 0, 0.5, 0.1209]]}}, "values": {"formation_energy_eV_per_atom": -0.179, "energy_above_hull_meV_per_atom": 7, "cohesive_energy_eV_per_atom": 4.99, "band_gap_eV": 0.0, "states_at_fermi_level_per_eV_per_atom": 1.27, "unenhanced_sommerfeld_coefficient_mJ_per_K2_per_mol_of_atoms": 3.0, "density_g_per_cm3": 16.05, "volume_Å3_per_atom": 14.9, "magnetic_order": "ferromagnetic", "kind_of_order_is_decided_in_this_method": true, "net_moment_μB_per_formula_unit": 3.84, "formation_energy_with_spin_orbit_eV_per_atom": -0.174, "band_gap_with_spin_orbit_eV": 0.0, "states_at_fermi_level_with_spin_orbit_per_eV_per_atom": 1.28, "dimensions_of_bonding": 3, "is_polar": false, "nearest_neighbours_Å": {"Cr–Pt": 2.72, "Pd–Pt": 2.72, "Pd–Pd": 2.76}, "neighbours": {"Cr": "8 Pt at 2.72 Å and 4 Pd at 2.76 Å [cuboctahedron]", "Pd1": "8 Pt at 2.72 Å and 4 Cr at 2.76 Å [cuboctahedron]", "Pd2": "4 Pd at 2.76 Å and 8 Pt (4 at 2.79 and 4 at 2.82 Å) [cuboctahedron]", "Pt": "2 Cr at 2.72 Å, 6 Pd (2 at 2.72, 2 at 2.79 and 2 at 2.82 Å) and 4 Pt at 2.76 Å [cuboctahedron]"}, "shortest_distances_of_other_pairs_Å": {"Cr–Cr": 3.9}, "lowest_mixture_of_other_formulas": [{"formula": "CrPd4Pt3", "space_group": "Immm", "share_of_atoms": 0.5, "formation_energy_eV_per_atom": -0.171, "structure_is_by_analogy": true}, {"formula": "CrPd2Pt5", "space_group": "I4/mmm", "share_of_atoms": 0.5, "formation_energy_eV_per_atom": -0.201, "structure_is_by_analogy": true}], "energy_above_that_mixture_meV_per_atom": 7}, "notes_on_the_results": {"notes": ["The relaxed crystal is itself among the listed phases, one from Alexandria."]}, "run_times": {"relaxation_and_ground_state": ["The learned potential PET-OMat, first guess at the structure, which DFT may not use (8 atoms): 9 s on 4 vCPUs (AMD EPYC).", "r²SCAN single point, 6 runs (spin-polarised): from 18 s (8 atoms, 400 k-points, light settings) to 38 s (16 atoms, 196 k-points, light settings) on 4 vCPUs (AMD EPYC), summing to 2.7 min.", "r²SCAN single point, 4 runs (spin-polarised): from 15 s (16 atoms, 200 k-points, light settings) to 30 s (16 atoms, 400 k-points) on 16 vCPUs (AMD EPYC), summing to 1.7 min.", "r²SCAN relaxation, 2 runs (400 k-points, spin-polarised, 4 steps): 15 s (8 atoms) and 61 s (16 atoms) on 16 vCPUs (AMD EPYC).", "r²SCAN single point with band energies (8 atoms, 800 k-points, bands at 172 k-points, spin-polarised): 19 s on 16 vCPUs (AMD EPYC).", "r²SCAN single point with density of states (8 atoms, 144 k-points, 1,152-point k-mesh for the density of states, spin-polarised): 26 s on 4 vCPUs (AMD EPYC).", "r²SCAN+SOC single point with density of states (8 atoms, 144 k-points, 1,152-point k-mesh for the density of states): 27 s on 16 vCPUs (AMD EPYC).", "Together these used 72 vCPU-minutes."]}}